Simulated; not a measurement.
{"material": "Bi(0001) on VSi-ended V₃Si(001) (A15 structure)", "family": "metal films on silicides and a germanide", "design": {"metal": "Bi(0001)", "substrate": "V3Si(001):VSi"}, "interface": "Bi(0001) on VSi-ended V₃Si(001) (A15 structure)", "metal_structure": "α-arsenic", "model": "A clean film on a clean face, at 0 K. It is strained to a common cell with at least six of its atoms to a layer, and never to a smaller one or a multiple of that, even where the two lattices match, so it usually meets the face at many different sites. The work of adhesion is the work to part them, or twice the metal's surface energy if that is less. The contact angle follows from it by the Young–Dupré equation.", "method": "r²SCAN+rVV10 with PAW at 450 eV, in the DFT code. The learned potential PET-MAD searched for the face's reconstruction and the film's placing, and DFT relaxed the lowest that it found, with the ceramic's lower half held and the film's outer layers rigid. There is no dipole correction. Each material's crystal and surface energy, and an insulator's band edges, were calculated once beforehand, and aren't among this design's timed runs.", "check_against_measurements": {"summary": "No measurement of wetting was found for these crystals, so the values are unchecked. On insulating oxides and halides, the same method's changes were 0.73 J/m² off, against 0.84 for predicting none.", "properties": {}}, "warnings": ["This face's ending names its highest atoms, or an ionic crystal's highest cation, which needn't make up its whole outer plane.", "There is no spin–orbit coupling, which weakens the bonds of metallic bismuth, and lowers the conduction edge of a compound of lead or bismuth."], "caution": "Some of these results are doubtful; see the notes after them.", "work_of_adhesion_J_per_m2": 0.62, "work_to_part_J_per_m2": 1.87, "work_to_part_before_sides_relax_J_per_m2": 3.01, "work_to_part_by_PET_MAD_J_per_m2": 1.54, "contact_angle_degrees": 0, "metal_surface_energy_J_per_m2": 0.31, "ceramic_surface_energy_mean_of_both_faces_J_per_m2": 2.97, "first_layer_above_highest_ceramic_atom_angstrom": 2.02, "first_layer_to_nearest_ceramic_atom": {"Bi–V": {"least_angstrom": 2.64, "mean_angstrom": 2.81}, "Bi–Si": {"least_angstrom": 3.03, "mean_angstrom": 3.25}}, "in_the_top_angstrom_of_a_cell_of_the_bare_face": "1 Si and 3 V", "area_angstrom2": 109.0, "film_principal_strains": [0.0327, -0.0063], "angle_as_laid_between_film_shortest_in_plane_bond_and_face_shortest_repeat_degrees": 0.0, "k_mesh": [5, 1, 1], "crystals": ["V₃Si is indexed in Pm-3n, with a = 4.668 Å, as DFT relaxed it. It started from the Crystallography Open Database's entry 2300555, which PET-MAD relaxed first.", "Bi is indexed in R-3m, with a = 4.521 Å, c = 12.034 Å, as DFT relaxed it. It started from the Crystallography Open Database's entry 9009658, which PET-MAD relaxed first."], "structure_relaxed_by_PET_MAD": {"cell_angstrom": [[4.668, 0.0, 0.0], [0.0, 23.342, 0.0], [0.0, 0.0, 31.724]], "elements": ["V", "V", "V", "V", "V", "V", "V", "V", "V", "V", "Si", "Si", "Si", "Si", "Si", "V", "V", "V", "V", "V", "V", "V", "V", "V", "V", "V", "V", "V", "V", "V", "Si", "Si", "Si", "Si", "Si", "V", "V", "V", "V", "V", "V", "V", "V", "V", "V", "V", "V", "V", "V", "V", "Si", "Si", "Si", "Si", "Si", "V", "V", "V", "V", "V", "V", "V", "V", "V", "V", "V", "V", "V", "V", "V", "Si", "Si", "Si", "Si", "Si", "V", "V", "V", "V", "V", "Bi", "Bi", "Bi", "Bi", "Bi", "Bi", "Bi", "Bi", "Bi", "Bi", "Bi", "Bi", "Bi", "Bi", "Bi", "Bi", "Bi", "Bi", "Bi", "Bi", "Bi", "Bi", "Bi", "Bi", "Bi", "Bi", "Bi", "Bi", "Bi", "Bi", "Bi", "Bi", "Bi", "Bi", "Bi", "Bi"], "positions_angstrom": [[2.339, 19.739, 13.564], [2.321, 1.095, 13.566], [2.337, 5.804, 13.569], [2.336, 10.518, 13.578], [2.336, 15.179, 13.412], [2.319, 22.161, 13.604], [2.342, 3.517, 13.574], [2.341, 8.219, 13.569], [2.34, 12.912, 13.583], [2.333, 17.477, 13.577], [4.659, -0.027, 13.468], [4.672, 4.67, 13.461], [4.67, 9.367, 13.476], [4.67, 14.074, 13.444], [4.665, 18.599, 13.492], [4.666, 20.967, 12.501], [4.67, 2.32, 12.535], [4.673, 7.015, 12.541], [4.671, 11.703, 12.516], [4.668, 16.35, 12.484], [1.177, -0.017, 11.246], [1.184, 4.664, 11.24], [1.182, 9.349, 11.248], [1.184, 14.004, 11.204], [1.174, 18.675, 11.24], [3.49, -0.018, 11.245], [3.493, 4.663, 11.242], [3.495, 9.349, 11.248], [3.49, 14.003, 11.204], [3.496, 18.676, 11.239], [2.333, 20.994, 11.305], [2.334, 2.321, 11.3], [2.337, 7.007, 11.297], [2.337, 11.684, 11.3], [2.335, 16.361, 11.23], [0.001, 21.002, 10.138], [0.002, 2.329, 10.137], [0.004, 7.006, 10.136], [0.004, 11.672, 10.132], [0.002, 16.343, 10.11], [2.334, 19.841, 8.934], [2.334, 1.167, 8.934], [2.334, 5.836, 8.934], [2.334, 10.504, 8.934], [2.334, 15.172, 8.934], [2.334, 22.175, 8.934], [2.334, 3.501, 8.934], [2.334, 8.17, 8.934], [2.334, 12.838, 8.934], [2.334, 17.507, 8.934], [0.0, 0.0, 8.934], [0.0, 4.668, 8.934], [0.0, 9.337, 8.934], [0.0, 14.005, 8.934], [0.0, 18.674, 8.934], [4.668, 21.007, 7.685], [4.668, 2.334, 7.685], [4.668, 7.002, 7.685], [4.668, 11.671, 7.685], [4.668, 16.339, 7.685], [1.12, 0.0, 6.643], [1.12, 4.669, 6.643], [1.12, 9.337, 6.643], [1.12, 14.006, 6.643], [1.12, 18.674, 6.643], [3.548, 23.342, 6.643], [3.548, 4.668, 6.643], [3.548, 9.336, 6.643], [3.548, 14.005, 6.643], [3.548, 18.673, 6.643], [2.334, 21.008, 6.595], [2.334, 2.334, 6.595], [2.334, 7.002, 6.595], [2.334, 11.671, 6.595], [2.334, 16.339, 6.595], [0.0, 21.008, 5.5], [0.0, 2.334, 5.5], [0.0, 7.002, 5.5], [0.0, 11.671, 5.5], [0.0, 16.339, 5.5], [4.666, 7.01, 15.415], [4.714, 25.715, 15.408], [2.308, 14.788, 16.029], [4.654, 11.707, 15.364], [4.643, 20.974, 15.316], [6.976, 18.414, 16.49], [2.362, 9.383, 16.181], [7.065, 4.668, 16.186], [4.632, 17.436, 18.326], [4.64, 14.434, 17.941], [2.468, 23.356, 16.289], [6.843, 20.959, 18.335], [6.848, 8.367, 20.6], [4.514, 4.477, 20.6], [6.848, 16.148, 20.6], [4.514, 12.258, 20.6], [6.848, 23.929, 20.6], [4.514, 20.038, 20.6], [4.514, 7.071, 22.212], [6.848, 26.522, 22.212], [4.514, 14.851, 22.212], [6.848, 10.961, 22.212], [4.514, 22.632, 22.212], [6.848, 18.742, 22.212], [4.514, 9.664, 24.611], [6.848, 5.774, 24.611], [4.514, 17.445, 24.611], [6.848, 13.554, 24.611], [4.514, 25.226, 24.611], [6.848, 21.335, 24.611], [6.848, 8.367, 26.224], [4.514, 4.477, 26.224], [6.848, 16.148, 26.224], [4.514, 12.258, 26.224], [6.848, 23.929, 26.224], [4.514, 20.038, 26.224]]}, "structure_relaxed_by_DFT": {"cell_angstrom": [[4.668, 0.0, 0.0], [0.0, 23.342, 0.0], [0.0, 0.0, 31.724]], "elements": ["V", "V", "V", "V", "V", "V", "V", "V", "V", "V", "Si", "Si", "Si", "Si", "Si", "V", "V", "V", "V", "V", "V", "V", "V", "V", "V", "V", "V", "V", "V", "V", "Si", "Si", "Si", "Si", "Si", "V", "V", "V", "V", "V", "V", "V", "V", "V", "V", "V", "V", "V", "V", "V", "Si", "Si", "Si", "Si", "Si", "V", "V", "V", "V", "V", "V", "V", "V", "V", "V", "V", "V", "V", "V", "V", "Si", "Si", "Si", "Si", "Si", "V", "V", "V", "V", "V", "Bi", "Bi", "Bi", "Bi", "Bi", "Bi", "Bi", "Bi", "Bi", "Bi", "Bi", "Bi", "Bi", "Bi", "Bi", "Bi", "Bi", "Bi", "Bi", "Bi", "Bi", "Bi", "Bi", "Bi", "Bi", "Bi", "Bi", "Bi", "Bi", "Bi", "Bi", "Bi", "Bi", "Bi", "Bi", "Bi"], "positions_angstrom": [[2.328, 19.747, 13.617], [2.322, 1.12, 13.614], [2.341, 5.822, 13.633], [2.335, 10.536, 13.63], [2.334, 15.192, 13.401], [2.327, 22.154, 13.63], [2.346, 3.522, 13.621], [2.336, 8.217, 13.62], [2.334, 12.926, 13.618], [2.327, 17.441, 13.572], [4.662, -0.04, 13.394], [4.676, 4.668, 13.403], [4.67, 9.38, 13.412], [4.667, 14.1, 13.417], [4.662, 18.595, 13.455], [4.664, 20.946, 12.526], [4.667, 2.314, 12.582], [4.67, 7.022, 12.595], [4.668, 11.731, 12.57], [4.666, 16.355, 12.497], [1.165, -0.01, 11.231], [1.169, 4.667, 11.237], [1.166, 9.349, 11.244], [1.166, 14.008, 11.204], [1.159, 18.672, 11.233], [3.498, -0.013, 11.233], [3.503, 4.665, 11.239], [3.504, 9.349, 11.243], [3.501, 14.008, 11.203], [3.503, 18.673, 11.234], [2.33, 20.995, 11.297], [2.333, 2.325, 11.297], [2.336, 7.008, 11.302], [2.334, 11.686, 11.302], [2.333, 16.356, 11.199], [-0.004, 21.005, 10.123], [-0.0, 2.335, 10.122], [0.002, 7.007, 10.124], [-0.001, 11.676, 10.117], [-0.001, 16.337, 10.073], [2.334, 19.841, 8.934], [2.334, 1.167, 8.934], [2.334, 5.836, 8.934], [2.334, 10.504, 8.934], [2.334, 15.172, 8.934], [2.334, 22.175, 8.934], [2.334, 3.501, 8.934], [2.334, 8.17, 8.934], [2.334, 12.838, 8.934], [2.334, 17.507, 8.934], [0.0, 0.0, 8.934], [0.0, 4.668, 8.934], [0.0, 9.337, 8.934], [0.0, 14.005, 8.934], [0.0, 18.674, 8.934], [4.668, 21.007, 7.685], [4.668, 2.334, 7.685], [4.668, 7.002, 7.685], [4.668, 11.671, 7.685], [4.668, 16.339, 7.685], [1.12, 0.0, 6.643], [1.12, 4.669, 6.643], [1.12, 9.337, 6.643], [1.12, 14.006, 6.643], [1.12, 18.674, 6.643], [3.548, 23.342, 6.643], [3.548, 4.668, 6.643], [3.548, 9.336, 6.643], [3.548, 14.005, 6.643], [3.548, 18.673, 6.643], [2.334, 21.008, 6.595], [2.334, 2.334, 6.595], [2.334, 7.002, 6.595], [2.334, 11.671, 6.595], [2.334, 16.339, 6.595], [0.0, 21.008, 5.5], [0.0, 2.334, 5.5], [0.0, 7.002, 5.5], [0.0, 11.671, 5.5], [0.0, 16.339, 5.5], [4.678, 7.027, 15.474], [4.691, 25.724, 15.46], [2.321, 14.757, 16.007], [4.674, 11.737, 15.414], [4.648, 20.988, 15.344], [6.987, 18.525, 16.422], [2.339, 9.409, 16.21], [7.004, 4.688, 16.224], [4.641, 17.505, 18.158], [4.656, 14.447, 17.878], [2.428, 23.4, 16.292], [6.82, 21.082, 18.292], [6.862, 8.356, 20.424], [4.527, 4.466, 20.424], [6.862, 16.137, 20.424], [4.527, 12.246, 20.424], [6.862, 23.917, 20.424], [4.527, 20.027, 20.424], [4.527, 7.059, 22.037], [6.862, 26.511, 22.037], [4.527, 14.84, 22.037], [6.862, 10.95, 22.037], [4.527, 22.621, 22.037], [6.862, 18.73, 22.037], [4.527, 9.653, 24.436], [6.862, 5.762, 24.436], [4.527, 17.433, 24.436], [6.862, 13.543, 24.436], [4.527, 25.214, 24.436], [6.862, 21.324, 24.436], [6.862, 8.356, 26.048], [4.527, 4.466, 26.048], [6.862, 16.137, 26.048], [4.527, 12.246, 26.048], [6.862, 23.917, 26.048], [4.527, 20.027, 26.048]]}, "work_of_adhesion_is_capped": "The calculated work to part is larger than the metal's own work of cohesion, so the work of adhesion is the latter. The work to part is the interface's, and a margin of under about 0.1 J/m² doesn't settle which would break first.", "notes_on_the_results": {"warnings": ["The first layer's atoms have moved sideways against one another by 1.3 Å in rms, so that layer has turned or rearranged under the rest of the film, and the results are for that structure. In PET-MAD this placing takes 1.54 J/m² to part, against a median of 1.31 for all 16.", "Relaxed from where they part, the two sides would give 2.15 J/m². The work to part is less, since a side lies lower when it's relaxed as it was first made.", "In every placing that PET-MAD tried, some atom left its layer, so this interface is not abrupt."]}, "run_times": ["search of a film's placings with PET-MAD (116 atoms): 98 s on 16 vCPUs (AMD EPYC).", "r²SCAN+rVV10 relaxation of a slab, 6 runs (36 to 116 atoms): 34 to 589 s each on 16 vCPUs (AMD EPYC, Intel Xeon)."]}